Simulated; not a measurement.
{"material": "amorphous AlN", "defect": "V in place of Al", "method": "These results are calculated by density functional theory, in the hybrid HSE06 unless a key names another functional. The film is modelled by 6 periodic cells, with no surface, which were chosen from 12 for a low energy and a wide gap. First the learned potential PET-MAD-S 1.6 quenched them from the melt at about 100 K/ps, with springs to keep hot anions from pairing. r²SCAN then aged each by keeping whichever of over 100 local disturbances lowered it, and r²SCAN+rVV10 relaxed it to zero stress. Plain r²SCAN then relaxed its atoms once more. Each site is a random Al atom of a cell. The film only relaxes about the defect, and isn't melted or annealed with it, so an impurity that was there during growth may be bonded otherwise. Our plane-wave PAW DFT code relaxed each charge at fixed volume and spin, first in r²SCAN (500 eV) from distorted starts and from the neighbouring charges' structures, and then in HSE06 (450 eV) from the best of those, at the k-point (¼, ¼, ¼), with Γ too for the band edges. Spin–orbit coupling and zero-point motion are left out. Charged cells have Kumagai and Oba's correction, and vertical levels that of Gake et al., both in our own code, with the film's dielectric constants from perturbation theory in r²SCAN, at Γ in one to three of its cells.", "known_error": "In our tests, mostly on vacancies, H and main-group guests in oxides and nitrides, a site's thermodynamic level in HSE06 moved by 0.05 eV in VASP at the same structures (root mean square), by 0.2 in a cell four times as large, and by 0.2 with 60% more starts, which moved a mean of six sites by 0.1. Most hardly moved, and a few by 1 eV or more. Those starts moved HSE06's vertical levels by 0.4 eV, and formation energies in both HSE06 and r²SCAN by 0.2, apart from two sites in Si₃N₄. Where we compared them, HSE06's gaps of such cells lay from about 1.5 eV under measured ones (SiO₂ and AlN) to about 1 over (Nb₂O₅), so whether a level near an edge is in a real film's gap isn't settled.", "check_against_measurements": "We found no measured level of an identified defect in an amorphous nitride. In HSE06, eleven vertical levels in amorphous oxides were 0.9 eV from measured absorption, photoemission and detrapping energies (root mean square), which misses our bar of 0.6, though an absorption also has the attraction that these leave out. The error in a change was 1.2 eV, against 2.1 for predicting none. HSE06's thermodynamic levels in two silicate glasses failed against redox potentials in melts: under 80% of pairs were in order, and changes were worse than predicting none. A melt compensates each charge and these cells don't, and the errors follow the defect's charge, by about 1 eV for each unit.", "definitions": "A level is the Fermi level at which two relaxed charges are equal in energy, whatever barrier lies between them. A vertical level keeps the atoms of its first charge, and has no attraction between electron and hole. Each method's edges are its own highest filled and lowest empty levels of the same cell with nothing added. They can be tail states, and they and the film's own traps can lie on the miscoordinated atoms that a fast quench leaves. U is the level at which a charge gains an electron less that at which it loses one. It is given only at sites where every carrier is on or beside the defect, and the spin on the V changes in both steps with no bond between anions made or broken, so its mean needn't be the difference of the mean levels. A carrier counts as spread if under about half of it lies in a sphere of 15 atoms' volume. So small a cell can't hold a shallow, hydrogen-like state. A state with no unpaired electron is spin-restricted. Each method has its own state of each charge, which is the lowest that it found, except that one with a spread carrier has to be 0.7 eV lower to count, and one with a carrier trapped elsewhere 0.5 eV. Charges that weren't tried can be lower, as the film itself can trap further carriers. A bond is any contact within 0.45 Å of the covalent radii's sum that no third atom bridges at over 80°. Formation energies have the Fermi level at the method's own valence edge, and exchange atoms with bcc V and fcc Al. They leave out what the glass itself gained, where undoing the defect shows a gain. If the V held all the change, its formal valence would be the charge plus 3.", "charges_tried": ["+2", "+1", "0", "−1"], "sites": 6, "levels": [{"charges": "+2/+1", "above_valence_edge_in_hse06_ev": {"mean": 0.46, "standard_deviation": 0.28, "sites": 6}, "below_conduction_edge_in_hse06_ev": {"mean": 3.05, "standard_deviation": 0.3, "sites": 6}, "above_valence_edge_by_site_in_hse06_ev": [0.28, 0.45, 0.13, 0.7, 0.33, 0.89], "above_valence_edge_in_r2scan_ev": {"mean": 0.25, "standard_deviation": 0.29, "sites": 6}}, {"charges": "+1/0", "above_valence_edge_in_hse06_ev": {"mean": 1.44, "standard_deviation": 0.38, "sites": 6}, "below_conduction_edge_in_hse06_ev": {"mean": 2.08, "standard_deviation": 0.34, "sites": 6}, "above_valence_edge_by_site_in_hse06_ev": [1.54, 1.33, 0.92, 1.81, 1.12, 1.89], "above_valence_edge_in_r2scan_ev": {"mean": 1.13, "standard_deviation": 0.37, "sites": 6}}, {"charges": "0/−1", "above_valence_edge_in_hse06_ev": {"mean": 3.25, "standard_deviation": 0.41, "sites": 6}, "below_conduction_edge_in_hse06_ev": {"mean": 0.27, "standard_deviation": 0.37, "sites": 6}, "above_valence_edge_by_site_in_hse06_ev": [3.35, 3.1, 2.59, 3.72, 3.15, 3.61], "above_valence_edge_in_r2scan_ev": {"mean": 2.74, "standard_deviation": 0.39, "sites": 6}, "notes_on_hse06": ["At 2 of the 6 sites it lies above the conduction edge, so charge −1 is at best metastable."]}], "vertical_levels": [{"from_charge": "+2", "to_charge": "+1", "above_valence_edge_in_hse06_ev": {"mean": 1.36, "standard_deviation": 0.26, "sites": 6}, "below_conduction_edge_in_hse06_ev": {"mean": 2.16, "standard_deviation": 0.28, "sites": 6}, "above_valence_edge_by_site_in_hse06_ev": [1.22, 1.29, 1.12, 1.54, 1.18, 1.79]}, {"from_charge": "+1", "to_charge": "+2", "above_valence_edge_in_hse06_ev": {"mean": -0.02, "standard_deviation": 0.1, "sites": 2}, "below_conduction_edge_in_hse06_ev": {"mean": 3.56, "standard_deviation": 0.19, "sites": 2}, "above_valence_edge_by_site_in_hse06_ev": [null, null, null, -0.09, null, 0.05], "notes_on_hse06": ["At 4 of the 6 sites there is no value, as a carrier lay away from the defect, the orbital nearest the gap wasn't the defect's, the changed state wasn't found on it, or a calculation failed. The mean leaves such sites out.", "At 1 of the 6 sites it lies within the valence band."]}, {"from_charge": "+1", "to_charge": "0", "above_valence_edge_in_hse06_ev": {"mean": 2.28, "standard_deviation": 0.41, "sites": 6}, "below_conduction_edge_in_hse06_ev": {"mean": 1.24, "standard_deviation": 0.36, "sites": 6}, "above_valence_edge_by_site_in_hse06_ev": [2.36, 2.17, 1.68, 2.68, 2.02, 2.75]}, {"from_charge": "0", "to_charge": "+1", "above_valence_edge_in_hse06_ev": {"mean": 0.63, "standard_deviation": 0.36, "sites": 6}, "below_conduction_edge_in_hse06_ev": {"mean": 2.89, "standard_deviation": 0.31, "sites": 6}, "above_valence_edge_by_site_in_hse06_ev": [0.77, 0.51, 0.19, 0.97, 0.28, 1.06]}, {"from_charge": "0", "to_charge": "−1", "above_valence_edge_in_hse06_ev": {"mean": 3.86, "standard_deviation": 0.39, "sites": 2}, "below_conduction_edge_in_hse06_ev": {"mean": -0.28, "standard_deviation": 0.18, "sites": 2}, "above_valence_edge_by_site_in_hse06_ev": [4.14, null, 3.58, null, null, null], "notes_on_hse06": ["At 2 of the 6 sites it lies within the conduction band.", "At 4 of the 6 sites there is no value, as a carrier lay away from the defect, the orbital nearest the gap wasn't the defect's, the changed state wasn't found on it, or a calculation failed. The mean leaves such sites out."]}, {"from_charge": "−1", "to_charge": "0", "above_valence_edge_in_hse06_ev": {"mean": 2.37, "standard_deviation": 0.47, "sites": 6}, "below_conduction_edge_in_hse06_ev": {"mean": 1.14, "standard_deviation": 0.42, "sites": 6}, "above_valence_edge_by_site_in_hse06_ev": [2.53, 2.14, 1.63, 2.91, 2.25, 2.78]}], "u_by_charge_in_hse06_ev": {"+1": {"mean": 0.97, "standard_deviation": 0.19, "sites": 6}, "0": {"mean": 1.82, "standard_deviation": 0.13, "sites": 6}}, "states_in_hse06": [{"charge": "+2", "sites_where_it_is_the_lowest_of_the_charges_tried_somewhere_in_the_gap": 6, "sites_by_unpaired_electrons": {"0": 6}, "bonds_of_the_added_V": {"N": {"mean_number": 4.2, "mean_length_angstrom": 1.84}}, "formation_energy_in_r2scan_ev": {"mean": 0.18, "standard_deviation": 0.39, "sites": 6}}, {"charge": "+1", "sites_by_where_its_carriers_lie": {"on or beside the defect": 6}, "sites_where_it_is_the_lowest_of_the_charges_tried_somewhere_in_the_gap": 6, "sites_by_unpaired_electrons": {"1": 6}, "sites_by_element_with_most_spin": {"V": 6}, "spin_on_the_added_V_where_the_state_has_unpaired_electrons": {"mean": 0.96, "standard_deviation": 0.04, "sites": 6}, "bonds_of_the_added_V": {"N": {"mean_number": 4.2, "mean_length_angstrom": 1.92}, "Al": {"mean_number": 0.2, "mean_length_angstrom": 3.1}}, "formation_energy_in_r2scan_ev": {"mean": 0.42, "standard_deviation": 0.3, "sites": 6}}, {"charge": "0", "sites_by_where_its_carriers_lie": {"on or beside the defect": 6}, "sites_where_it_is_the_lowest_of_the_charges_tried_somewhere_in_the_gap": 6, "sites_by_unpaired_electrons": {"2": 6}, "sites_by_element_with_most_spin": {"V": 6}, "spin_on_the_added_V_where_the_state_has_unpaired_electrons": {"mean": 1.83, "standard_deviation": 0.05, "sites": 6}, "bonds_of_the_added_V": {"N": {"mean_number": 4.2, "mean_length_angstrom": 2.01}, "Al": {"mean_number": 0.2, "mean_length_angstrom": 3.03}}, "formation_energy_in_r2scan_ev": {"mean": 1.55, "standard_deviation": 0.47, "sites": 6}}, {"charge": "−1", "sites_by_where_its_carriers_lie": {"on or beside the defect": 6}, "sites_where_it_is_the_lowest_of_the_charges_tried_somewhere_in_the_gap": 4, "sites_by_unpaired_electrons": {"3": 6}, "sites_by_element_with_most_spin": {"V": 6}, "spin_on_the_added_V_where_the_state_has_unpaired_electrons": {"mean": 2.53, "standard_deviation": 0.11, "sites": 6}, "bonds_of_the_added_V": {"N": {"mean_number": 4.2, "mean_length_angstrom": 2.12}, "Al": {"mean_number": 0.2, "mean_length_angstrom": 2.92}}, "formation_energy_in_r2scan_ev": {"mean": 4.29, "standard_deviation": 0.83, "sites": 6}}], "film": {"cells": 6, "atoms_in_a_cell": {"Al": 54, "N": 54}, "atoms_of_all_its_cells_by_number_of_bonds_in_r2scan": {"Al": {"3": 6, "4": 301, "5": 17}, "N": {"3": 14, "4": 291, "5": 19}}, "density_in_r2scan_rvv10_g_per_cm3": 3.12, "static_dielectric_constant_in_r2scan": 9.81, "electronic_dielectric_constant_in_r2scan": 4.37, "gap_in_hse06_ev": 3.52, "gap_in_r2scan_ev": 2.77, "cells_found_to_trap_one_hole_stably_with_nothing_added_in_hse06": "6 of 6", "level_of_that_hole_above_valence_edge_in_hse06_ev": {"mean": 0.6, "standard_deviation": 0.09, "sites": 6}, "cells_found_to_trap_one_electron_stably_with_nothing_added_in_hse06": "5 of 6", "level_of_that_electron_above_valence_edge_in_hse06_ev": {"mean": 3.32, "standard_deviation": 0.23, "sites": 6}}, "run_times": ["a batch of r²SCAN relaxations in our DFT code, 88 runs (108 atoms): 9 to 719 s each on 16 vCPUs (AMD EPYC).", "a batch of r²SCAN single points in our DFT code, 6 runs (108 atoms): 7 to 10 s each on 16 vCPUs (AMD EPYC).", "a batch of HSE06 relaxations in our DFT code, 36 runs (108 atoms): 36 to 736 s each on 16 vCPUs (AMD EPYC).", "a batch of HSE06 single points in our DFT code, 12 runs (108 atoms): 16 to 708 s each on 16 vCPUs (AMD EPYC)."]}